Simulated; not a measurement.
{"material": "amorphous La₀.₈Al₀.₂O₁.₂₉N₀.₁₄ on GaN", "family": "amorphous insulators on GaN and silicon carbide", "design": {"channel": "GaN", "host": "La", "guest": "Al", "share": 0.2, "nitrogen": 0.1}, "what": "one cell of amorphous La₀.₈Al₀.₂O₁.₂₉N₀.₁₄", "formula": "Al8La32N6O51", "method": "Quenched from the melt with the learned potential PET-MAD, which also gave the vibrations, and relaxed with its cell in r²SCAN (our DFT code). The gap with vibrations is from one snapshot, so its difference from the gap at rest is noisy. A gap is at Γ. It passes over one filled level for every 20 anions, and up to as many empty ones that are spread over fewer than ten atoms. The optical permittivity is from r²SCAN in VASP.", "check_against_measurements": {"summary": "Barriers for holes were compared with 18 photoemission values from three groups, mostly of simple oxides on GaN. A change of insulator within one group's values was 0.63 eV off, against 1.03 eV for predicting no change, but among the metal oxides alone it was hardly better than predicting no change. Barriers for electrons failed the same check (1.6 eV off, no better than no change), and oxynitrides, the interface's own dipole and the other properties are unchecked.", "properties": {"barrier for holes": {"bar": "missed, with an error in a change of 0.63 eV, where 0.5 was allowed and predicting no change gives 1.03", "least_change_taken_as_resolved": "0.65 eV"}}, "failed": {"barrier for electrons": "an error in a change of 1.63 eV, against a bar of 0.50 and 1.60 for predicting no change"}}, "known_limit": "Against 12 measured cases on GaN and SiC, ten of this method's conduction edges were within about 0.8 eV, as often high as low. MgO's was about 3 eV too low, and that of an oxide of Al and Ti 1.5 eV too high. So a change in the barrier for electrons between insulators was no better than predicting none.", "caveats": ["By our own rule, a cell is partly crystallised if its cations' strongest Bragg peak is over half a perfect crystal's. Glassy ones have 0.15 to 0.4 of it, and some lie between.", "The hybrid's gaps of these glasses can miss those of real films by about 2 eV either way. Silica's is 9.9 eV against a measured 8.9 (Afanas'ev and Stesmans, 2000), and MgO's barriers on GaN are 2.3 eV for holes and 0.1 for electrons, against a measured 1.2 and 2.8 (Supardan and colleagues, 2019)."], "quench_ps": 13.8, "partly_crystallised": false, "density_g_cm3": 5.599, "optical_permittivity_zz": 4.076, "gap_ev": {"r2scan": 2.758, "hse06": 3.6, "dielectric_dependent_pbe0": 4.291, "dielectric_dependent_pbe0_with_vibrations": 3.731}, "cations": {"Al": {"anions_around": 4.0, "median_bond_angstrom": 1.806}, "La": {"anions_around": 6.312, "median_bond_angstrom": 2.474}}, "largest_force_left_ev_angstrom": 0.045, "structure_from_learned_potential": {"lattice_angstrom": [[11.76, 0.0, 0.0], [0.0, 11.76, 0.0], [0.0, 0.0, 11.76]], "sites_fractional": [["O", 0.0846, 0.9381, 0.3712], ["La", 0.9372, 0.7342, 0.6976], ["N", 0.3709, 0.9641, 0.3556], ["O", 0.8672, 0.842, 0.2691], ["La", 0.9873, 0.6187, 0.4392], ["La", 0.2502, 0.796, 0.4035], ["N", 0.8564, 0.0425, 0.4243], ["La", 0.7927, 0.6547, 0.2093], ["O", 0.04, 0.1848, 0.6929], ["O", 0.3226, 0.622, 0.7338], ["La", 0.199, 0.5453, 0.1908], ["O", 0.9046, 0.561, 0.6146], ["La", 0.0141, 0.3928, 0.6631], ["O", 0.1188, 0.1908, 0.4388], ["O", 0.5042, 0.2393, 0.0605], ["Al", 0.9482, 0.9628, 0.3122], ["La", 0.2183, 0.0791, 0.2971], ["La", 0.4325, 0.0195, 0.5391], ["O", 0.1269, 0.6694, 0.3152], ["La", 0.7949, 0.9493, 0.0739], ["O", 0.5969, 0.404, 0.2605], ["O", 0.5791, 0.5619, 0.7302], ["La", 0.3087, 0.7972, 0.0259], ["Al", 0.2405, 0.5725, 0.613], ["N", 0.1306, 0.6896, 0.5933], ["O", 0.624, 0.4493, 0.4815], ["O", 0.6559, 0.843, 0.8042], ["O", 0.7137, 0.0844, 0.9341], ["O", 0.2138, 0.6234, 0.0115], ["La", 0.4961, 0.7315, 0.6914], ["La", 0.0275, 0.0315, 0.558], ["O", 0.9557, 0.56, 0.1068], ["Al", 0.0926, 0.9696, 0.8847], ["N", 0.9175, 0.0807, 0.2059], ["N", 0.2189, 0.417, 0.6648], ["O", 0.2254, 0.3578, 0.0296], ["O", 0.1461, 0.1521, 0.1156], ["O", 0.2158, 0.0598, 0.8685], ["O", 0.3641, 0.736, 0.2302], ["La", 0.3215, 0.1743, 0.0052], ["La", 0.2506, 0.3495, 0.4272], ["La", 0.4484, 0.4024, 0.6474], ["Al", 0.7893, 0.1093, 0.2964], ["O", 0.046, 0.4967, 0.8595], ["O", 0.8322, 0.7574, 0.0336], ["O", 0.618, 0.3046, 0.6834], ["La", 0.6769, 0.6834, 0.9296], ["O", 0.1441, 0.8347, 0.9299], ["La", 0.7213, 0.1816, 0.5543], ["La", 0.5069, 0.8786, 0.2321], ["O", 0.8851, 0.7872, 0.5285], ["O", 0.5789, 0.1148, 0.4468], ["O", 0.6665, 0.4139, 0.9503], ["O", 0.9791, 0.2715, 0.0454], ["O", 0.6262, 0.7357, 0.3312], ["O", 0.7908, 0.0222, 0.6733], ["O", 0.3691, 0.2419, 0.5576], ["La", 0.5215, 0.442, 0.0887], ["Al", 0.9985, 0.1216, 0.0814], ["O", 0.3775, 0.486, 0.2373], ["O", 0.1113, 0.3651, 0.2413], ["O", 0.6017, 0.8846, 0.5842], ["Al", 0.1135, 0.3026, 0.1086], ["O", 0.35, 0.5443, 0.5019], ["O", 0.3887, 0.2904, 0.8323], ["La", 0.2395, 0.4775, 0.8644], ["O", 0.8557, 0.3232, 0.5404], ["Al", 0.7076, 0.4018, 0.3632], ["La", 0.8854, 0.1262, 0.8176], ["O", 0.0672, 0.4389, 0.4636], ["La", 0.6039, 0.2463, 0.8698], ["O", 0.6367, 0.6007, 0.1068], ["O", 0.0386, 0.9219, 0.7455], ["O", 0.4047, 0.8247, 0.853], ["La", 0.7372, 0.8723, 0.4404], ["O", 0.7477, 0.252, 0.3361], ["La", 0.4941, 0.5769, 0.3577], ["O", 0.8439, 0.3229, 0.7972], ["La", 0.7395, 0.4676, 0.6662], ["O", 0.6719, 0.0361, 0.2334], ["O", 0.3673, 0.817, 0.5694], ["O", 0.8371, 0.6131, 0.8449], ["O", 0.555, 0.0557, 0.7381], ["La", 0.2307, 0.8328, 0.7137], ["La", 0.0075, 0.6757, 0.9701], ["La", 0.8706, 0.4254, 0.9608], ["La", 0.53, 0.194, 0.2747], ["O", 0.3412, 0.2287, 0.2903], ["Al", 0.6614, 0.9542, 0.7034], ["O", 0.8282, 0.4868, 0.3358], ["O", 0.608, 0.853, 0.0497], ["O", 0.229, 0.0113, 0.6082], ["La", 0.2408, 0.1885, 0.7051], ["La", 0.529, 0.9711, 0.9232], ["O", 0.3872, 0.9834, 0.0749], ["La", 0.9596, 0.3049, 0.3666], ["N", 0.9734, 0.0242, 0.9659]]}, "structure_after_r2scan": {"lattice_angstrom": [[11.916, -0.091, 0.433], [-0.091, 11.17, -0.28], [0.433, -0.28, 12.415]], "sites_fractional": [["O", 0.0907, 0.9313, 0.3492], ["La", 0.8769, 0.7711, 0.7067], ["N", 0.3966, 0.9774, 0.3424], ["O", 0.8785, 0.8026, 0.2992], ["La", 0.9883, 0.6339, 0.4477], ["La", 0.2466, 0.8007, 0.4146], ["N", 0.8646, 0.0437, 0.4093], ["La", 0.7824, 0.6416, 0.2089], ["O", 0.0229, 0.19, 0.6743], ["O", 0.2966, 0.6371, 0.7438], ["La", 0.2271, 0.5713, 0.1823], ["O", 0.8932, 0.5844, 0.6173], ["La", 0.0049, 0.4091, 0.665], ["O", 0.131, 0.1897, 0.42], ["O", 0.4844, 0.2745, 0.0166], ["Al", 0.953, 0.9439, 0.3021], ["La", 0.231, 0.0779, 0.28], ["La", 0.4295, 0.9971, 0.5441], ["O", 0.1455, 0.6598, 0.3292], ["La", 0.786, 0.9728, 0.0569], ["O", 0.6372, 0.4597, 0.2746], ["O", 0.5653, 0.5352, 0.7495], ["La", 0.2936, 0.8115, 0.9951], ["Al", 0.2441, 0.5648, 0.6205], ["N", 0.1517, 0.6845, 0.5755], ["O", 0.6337, 0.4375, 0.4908], ["O", 0.7146, 0.8714, 0.8272], ["O", 0.7028, 0.1229, 0.9222], ["O", 0.1881, 0.633, 0.0077], ["La", 0.4847, 0.7164, 0.7076], ["La", 0.0169, 0.0181, 0.5343], ["O", 0.9232, 0.5553, 0.0931], ["Al", 0.0764, 0.9846, 0.8697], ["N", 0.9225, 0.0533, 0.1958], ["N", 0.2061, 0.4099, 0.6674], ["O", 0.2216, 0.3767, 0.0384], ["O", 0.1498, 0.1533, 0.1137], ["O", 0.2033, 0.0658, 0.8357], ["O", 0.3302, 0.7593, 0.171], ["La", 0.3105, 0.1878, 0.973], ["La", 0.2543, 0.3661, 0.4163], ["La", 0.4462, 0.3734, 0.651], ["Al", 0.799, 0.1036, 0.2907], ["O", 0.0351, 0.4823, 0.8659], ["O", 0.8185, 0.7701, 0.0529], ["O", 0.6154, 0.2818, 0.6829], ["La", 0.6666, 0.687, 0.9457], ["O", 0.1229, 0.8422, 0.9044], ["La", 0.7263, 0.178, 0.547], ["La", 0.5103, 0.8292, 0.2054], ["O", 0.9206, 0.826, 0.5302], ["O", 0.6051, 0.043, 0.4647], ["O", 0.6829, 0.4488, 0.9946], ["O", 0.9813, 0.2857, 0.0971], ["O", 0.6234, 0.7417, 0.3411], ["O", 0.776, 0.0138, 0.6515], ["O", 0.3796, 0.2128, 0.5467], ["La", 0.5251, 0.445, 0.1338], ["Al", 0.0028, 0.1255, 0.0856], ["O", 0.3892, 0.5196, 0.2828], ["O", 0.135, 0.3803, 0.2554], ["O", 0.6798, 0.779, 0.622], ["Al", 0.1219, 0.3132, 0.1289], ["O", 0.3686, 0.5225, 0.5342], ["O", 0.3523, 0.2907, 0.809], ["La", 0.2253, 0.4781, 0.8659], ["O", 0.857, 0.3279, 0.5443], ["Al", 0.7242, 0.408, 0.3709], ["La", 0.8701, 0.1188, 0.798], ["O", 0.0682, 0.4389, 0.4746], ["La", 0.6181, 0.3015, 0.8759], ["O", 0.5881, 0.6435, 0.1204], ["O", 0.0145, 0.9362, 0.743], ["O", 0.4624, 0.7812, 0.8867], ["La", 0.7429, 0.8668, 0.4486], ["O", 0.752, 0.2513, 0.3418], ["La", 0.5138, 0.5817, 0.4074], ["O", 0.8227, 0.3297, 0.799], ["La", 0.7354, 0.4731, 0.6601], ["O", 0.6812, 0.0388, 0.2285], ["O", 0.3923, 0.7922, 0.5568], ["O", 0.8368, 0.6354, 0.8496], ["O", 0.5294, 0.9556, 0.7155], ["La", 0.202, 0.8255, 0.6981], ["La", 0.9892, 0.6836, 0.9657], ["La", 0.8819, 0.4015, 0.9738], ["La", 0.5213, 0.1399, 0.3196], ["O", 0.3589, 0.2363, 0.2899], ["Al", 0.6708, 0.9154, 0.7023], ["O", 0.8478, 0.4957, 0.3539], ["O", 0.6061, 0.8838, 0.0467], ["O", 0.2145, 0.9746, 0.568], ["La", 0.2178, 0.1872, 0.6811], ["La", 0.5383, 0.9855, 0.9157], ["O", 0.3722, 0.0031, 0.0275], ["La", 0.9716, 0.3081, 0.3738], ["N", 0.9659, 0.0615, 0.9541]]}, "run_times": ["r²SCAN and HSE06 on the channel's crystal in our DFT code (4 atoms): 11 s on 16 vCPUs (Intel Xeon).", "melt, quench and vibrations of the glass with PET-MAD, 6 runs (97 atoms): 1,445 to 1,793 s each on 4 vCPUs (AMD EPYC).", "r²SCAN relaxation of the glass in our DFT code, 6 runs (97 atoms): 278 to 640 s each on 16 vCPUs (AMD EPYC, Intel Xeon).", "levels of the glass in our DFT code, once with HSE06 and twice with dielectric-dependent PBE0, 6 runs (97 atoms): 256 to 972 s each on 16 vCPUs (AMD EPYC, Intel Xeon).", "melt and quench of the insulator on the channel with PET-MAD, 10 runs (276 atoms): 503 to 1,625 s each on 16 vCPUs (AMD EPYC, Intel Xeon).", "r²SCAN relaxation of the stack in our DFT code, 10 runs (366 atoms): 636 to 1,813 s each on 16 vCPUs (Intel Xeon)."]}